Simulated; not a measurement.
{"formula": "In5As3S3", "space_group": "Pmm2", "property": "Seebeck coefficient against doping and temperature", "of": {"carriers": "holes"}, "method": {"name": "Boltzmann equation at a constant relaxation time, on r²SCAN's bands with spin–orbit coupling and without rVV10", "program": "The DFT code and BoltzTraP2 26.3.1", "known_error": "In our tests on 18 doped crystals with gaps under 1 eV in r²SCAN, it missed 76 measured coefficients by 24 μV/K in the median, and nine in ten by under 100. Our checks add no k-points between the lines that a note describes, so a value can occasionally be off by several times what they show, above all where many bands cross near an edge, as in a supercell."}, "notes": ["Each mass is that of one parabolic band with as many holes and the same conductivity or Seebeck coefficient. Those are of the holes alone, and count the undoped crystal's own among them.", "While one sign of carrier conducts, the coefficient depends on how the relaxation time changes with energy, and not on its length. The second set of values has scattering in proportion to the density of states, which in doped crystals missed measurements by more, nearly always falling short, and sometimes had the wrong sign.", "The highest power factor is sought among the dopings of 10¹⁷ to 10²¹ per cm³ that give the coefficient the carriers' own sign, and leave the Fermi level within 0.5 eV of the gap.", "Doping only moves the Fermi level in the static crystal's bands, which is crude at 10²¹ per cm³. Phonon drag and polarons are left out, and whether the crystal can be so doped or so heated isn't calculated."], "caution": "Some of these results are doubtful; see the notes after them.", "structure": {"cell": {"a": 4.167, "b": 12.451, "c": 5.933}, "sites": [["In", "1a", 0, 0, 0], ["In", "2g", 0, 0.3485, 0.0274], ["In", "2h", 0.5, 0.1768, 0.5052], ["As", "1c", 0.5, 0, 0.2634], ["As", "2g", 0, 0.1779, 0.7669], ["S", "1b", 0, 0.5, 0.7775], ["S", "2h", 0.5, 0.3461, 0.2776]], "relaxed_in": "r²SCAN+rVV10", "starting_structure": "a calculated one, made by putting other elements into a structure from the Materials Project or the Crystallography Open Database and relaxing it with the learned potential PET-OMat"}, "values": {"net_doping_per_cm3": [1e+18, 1e+19, 1e+20, 1e+21], "seebeck_coefficient_microvolt_per_K": {"300 K": [438, 240, 62, 33], "600 K": [502, 306, 120, 55], "900 K": [292, 360, 179, 81]}, "seebeck_coefficient_with_scattering_by_density_of_states_microvolt_per_K": {"300 K": [425, 227, 44, -28], "600 K": [460, 279, 81, -55], "900 K": [-258, 279, 120, -38]}, "seebeck_coefficient_by_axis_microvolt_per_K": {"a": {"300 K": [437, 239, 62, 30], "600 K": [503, 306, 120, 48], "900 K": [410, 361, 177, 71]}, "b": {"300 K": [498, 315, 156, null], "600 K": [368, 483, 297, null], "900 K": [-502, 331, 422, null]}, "c": {"300 K": [440, 243, 64, 54], "600 K": [500, 306, 116, 83], "900 K": [93, 356, 181, 115]}}, "conductivity_over_relaxation_time_1e18_per_ohm_m_s": {"300 K": [0.095, 0.94, 7.8, 22], "600 K": [0.078, 0.77, 6.4, 22], "900 K": [0.083, 0.57, 4.8, 21]}, "conductivity_over_relaxation_time_by_axis_1e18_per_ohm_m_s": {"a": {"300 K": [0.25, 2.4, 20, 59], "600 K": [0.2, 2.0, 16, 56], "900 K": [0.19, 1.5, 12, 52]}, "b": {"300 K": [0.00014, 0.0014, 0.027, 0.69], "600 K": [0.00037, 0.0031, 0.046, null], "900 K": [0.017, 0.0082, 0.077, null]}, "c": {"300 K": [0.038, 0.38, 3.3, 7.5], "600 K": [0.032, 0.31, 2.6, 8.4], "900 K": [0.044, 0.23, 2.0, 9.0]}}, "undoped_seebeck_coefficient_microvolt_per_K": {"600 K": -238, "900 K": -194}, "undoped_seebeck_coefficient_with_scattering_by_density_of_states_microvolt_per_K": {"600 K": -539, "900 K": -363}, "undoped_seebeck_coefficient_by_axis_microvolt_per_K": {"a": {"600 K": 9, "900 K": -17}, "b": {"600 K": -639, "900 K": -453}, "c": {"600 K": -434, "900 K": -331}}, "undoped_conductivity_over_relaxation_time_1e18_per_ohm_m_s": {"600 K": 0.0058, "900 K": 0.082}, "undoped_conductivity_over_relaxation_time_by_axis_1e18_per_ohm_m_s": {"a": {"600 K": 0.0093, "900 K": 0.13}, "b": {"600 K": 0.0035, "900 K": 0.052}, "c": {"600 K": 0.0045, "900 K": 0.067}}, "undoped_carriers_of_each_sign_per_cm3": {"600 K": 2e+16, "900 K": 3.4e+17}, "fermi_level_below_the_valence_band_top_eV": {"300 K": [-0.08, -0.01, 0.1, 0.34], "600 K": [-0.2, -0.08, 0.08, 0.32], "900 K": [-0.35, -0.17, 0.03, 0.3]}, "conductivity_mass_in_electron_masses": {"300 K": [0.3, 0.3, 0.36, 1.3], "600 K": [0.36, 0.37, 0.44, 1.3], "900 K": [0.49, 0.5, 0.58, 1.3]}, "seebeck_mass_in_electron_masses": {"300 K": [0.65, 0.62, 0.45, 1.1], "600 K": [0.54, 0.53, 0.49, 0.93], "900 K": [0.56, 0.56, 0.57, 0.94]}, "highest_power_factor_over_relaxation_time_1e10_W_per_m_K2_s": {"300 K": 6.1, "600 K": 10, "900 K": 15}, "doping_at_that_power_factor_per_cm3": {"300 K": 2e+19, "600 K": 5e+19, "900 K": 1e+20}, "seebeck_coefficient_at_that_power_factor_microvolt_per_K": {"300 K": 172, "600 K": 178, "900 K": 171}, "gap_of_these_bands_eV": 0.66}, "ground_state": {"method": "r²SCAN+rVV10", "program": "dft", "energy_above_hull_meV_per_atom": 55, "magnetic_order": "none"}, "notes_on_the_results": {"notes": ["The undoped crystal's own electrons and holes change the coefficient by 10 μV/K or more up to 10¹⁸ per cm³ at 900 K, and the second set's often at heavier doping and lower temperature too. Those values hang on the gap, and on giving electrons and holes the same relaxation time. r²SCAN usually makes a gap too narrow. HSE06 gives these bands a gap of 0.98 eV.", "The bands have a gap of 0.66 eV, against a gap of 0.68 eV without spin–orbit coupling.", "The sums count the calculated bands' states within 1.2 eV of the band edges, with BoltzTraP2's limit on the Fermi function's argument (fd._FD_XMAX) set to 60. For the second set, our script finds the mean squared velocity at each energy in bins of 0.005 meV, on up to eight randomly shifted k-meshes.", "BoltzTraP2 interpolated the bands from 266 k-points that symmetry leaves distinct, and misses further points near the edges by about 1 meV. The crystal's lattice planes lie up to 12.5 Å apart, so each k-point near a band edge was put on a line of 12 across the zone, at right angles to those planes. As a check, the sums were repeated with lines of half as many, and with a Fourier series that is smoother from one line to the next, each time with other random shifts. That changes the given tables of Seebeck coefficients and conductivities by 5% or less, with a coefficient's size taken as at least 86 μV/K and at most 500. Any that it changes by over 5%, or doesn't give, is null, as is an axis's coefficient wherever its conductivity is. So is any mass or power factor that rests on one, or itself changes by over 10%, or whose best doping isn't settled.", "The undoped values hang on the gap, and the coefficient above all on the assumption that electrons and holes have the same relaxation time. At 600 K they hold only for a perfect crystal, since a real one's defects can outnumber so few carriers. At 300 K so few carriers cross the gap that they aren't given.", "The values without an axis are for grains of all orientations side by side. It can conduct under 5% as well along b as it does at best, so the coefficient there is of little use, and a few carriers of the other sign can set it.", "The remaining notes are on the crystal's structure and ground state.", "At its size, the gap in r²SCAN+rVV10 is typically 20 to 40% too narrow, by our tests, and can be under half the real one."]}, "run_times": {"this_property": ["r²SCAN single point, 2 runs (11 atoms): 13 s (32 k-points) and 29 s (150 k-points) on 4 vCPUs (AMD EPYC).", "r²SCAN single point with band energies (11 atoms, 72 k-points, bands at 111 k-points): 17 s on 16 vCPUs (AMD EPYC).", "r²SCAN single point with band energies (11 atoms, 72 k-points, bands at 15 k-points): 14 s on 4 vCPUs (AMD EPYC).", "r²SCAN+SOC single point with band energies, 5 runs (11 atoms, 64 k-points): from 36 s (bands at 29 k-points) to 1.9 min (bands at 133 k-points) on 16 vCPUs, summing to 4.8 min.", "BoltzTraP2, band interpolation and Boltzmann transport, 3 runs (11 atoms, 14 bands): from 19 s to 28 s (both of those: 266 irreducible k-points) on 4 vCPUs (AMD EPYC), summing to 72 s.", "Together these used 89 vCPU-minutes."]}}